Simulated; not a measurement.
{"material": "amorphous SiO₂/largely crystalline HfO₂ with an oxide layer of Ta", "family": "dipole layers between amorphous silica and largely crystalline hafnia", "design": {"dopant": "Ta", "codopant": null, "share": 50}, "added_cations_1e14_per_cm2": {"Ta": 7.26}, "method": "Learned potentials made this structure. NEP89 quenched the two films, and PET-MAD relaxed them, and then, with every mass set to 25 u, melted the middle of the stack at 5000 K, held it at 3200 K for 4.5 ps, cooled it to 1400 K in 9 ps and then to 100 K, and relaxed it. r²SCAN at 500 eV (PAW, Γ point, dipole correction) then relaxed it for up to 12 steps, towards 0.12 eV/Å. Atoms tagged 0 stayed where the potentials put them, and those tagged 2 moved as one body. The undoped stacks' and crystalline oxides' values were calculated beforehand in the DFT code, with the same PAW files. A threshold shift is the vacuum step of a blank, which is the same stack with a layer of HfO₂, less this stack's.", "check_against_measurements": "This method missed its check: for six elements, differences between mean shifts were 0.32 V off, where 0.25 was allowed and predicting no change gives 0.44. That supports a large change's direction, and not its size. The other quantities are unchecked.", "limits": "There is no silicon channel, gate metal or fixed charge, and the layer was put at the interface by hand. The potentials have no explicit long-range electrostatics. PET-MAD's energies favour large dipoles more than r²SCAN's do, so it probably exaggerates differences between layers. The slab's free faces can set its gap. The melt's height is fixed by an assumed volume for each oxide, which the added thickness mostly repeats.", "note": "This is one small glass. Its step scatters from glass to glass by 0.6 to 1.2 V, depending on the layer, so only the mean of many is a prediction. A state's shares are as the DFT code divides it among the atoms, and another division would give other shares.", "zero_of_the_shifts": "The blank only adds HfO₂ to HfO₂, which should shift nothing, yet its vacuum step lies 0.26 ± 0.05 V from that of the stack with no layer, for an unknown cause. So the zero of these shifts is unsure by about that much, and those from the blank were mostly more negative than the measured ones. This layer's mean shift is negative from the blank and positive from the stack with no layer, so the calculation doesn't show which way it moves a threshold.", "threshold_shift_of_all_cells_V": {"mean": -0.119, "standard_error": 0.067, "cells": 127, "mean_from_the_stack_with_no_layer": 0.142}, "r2SCAN": {"vacuum_step_hafnia_less_silica_eV": -1.669, "slab_gap_eV": 4.044, "highest_filled_state_shares": {"Si": 0.02, "O": 0.96, "Hf": 0.01, "Ta": 0.01}, "lowest_empty_state_shares": {"Si": 0.0, "O": 0.35, "Hf": 0.07, "Ta": 0.58}, "threshold_shift_V": 0.25, "largest_force_left_eV_per_angstrom": 0.109, "dopants": {"Ta": {"effective_coordination_number": 4.85, "oxygen_bond_angstrom": 1.926, "share_of_its_oxygens_on_Si": 0.29, "share_of_its_oxygens_on_Hf": 0.53}}, "Si_O_Si_bridges": 41, "oxygens_on_one_Si": 15, "O_O_bonds": 0}, "structure_from_the_learned_potentials": {"cell_angstrom": [10.5, 10.5, 30.0], "elements": "Si O O Si Si Si Si O O Si Si O Si O O O O O O Si O O Si O O O O Si O Si O Si O O O O O O Si O O O Si O Si O Si Si O Si O Si Si O O Si O O O O O O O Si O Si O O O O O O O O O Hf Hf Hf O O O Hf O Hf O Hf O Hf Hf Hf O O O Hf O O Hf Hf O O Hf Hf O O O Hf O O Hf O O Hf O O O O O Hf Hf O O Hf O O Hf O O Hf Hf O O O O O O O O O O O Hf O O O Ta Ta O O O O O Ta O O O O O O O Ta O Ta O O Ta O O O O Ta O Ta", "tags": "0001100000110101011101100110010111110111010011111000110111100100101010101212122222122221221121121121212111221112112121221122122221112112112111221111111111111111111111111111", "positions_angstrom": [[0.76, 0.581, 6.035], [4.452, 4.374, 8.201], [8.65, 3.185, 6.924], [4.72, 4.894, 12.078], [9.55, 3.687, 10.623], [4.683, 7.5, 6.734], [5.706, 1.906, 6.127], [0.191, 9.733, 6.741], [2.17, 0.05, 5.382], [8.631, 1.666, 6.335], [5.999, 7.127, 10.62], [4.407, 7.426, 10.456], [9.533, 9.768, 7.884], [0.397, 2.604, 13.756], [4.379, 6.017, 6.121], [0.161, 2.562, 11.043], [1.183, 1.844, 6.96], [2.283, 0.08, 9.89], [4.443, 8.324, 18.045], [6.822, 3.633, 13.94], [5.341, 3.475, 5.862], [5.592, 9.959, 9.351], [7.804, 1.68, 11.963], [3.704, 10.429, 7.637], [3.813, 7.754, 8.09], [4.339, 10.182, 11.658], [9.665, 5.038, 11.543], [9.352, 4.511, 7.528], [2.787, 3.875, 6.224], [6.102, 5.243, 19.826], [4.206, 8.718, 5.744], [0.423, 3.821, 14.789], [10.285, 9.777, 9.308], [9.114, 0.852, 12.332], [3.622, 5.82, 12.825], [1.741, 10.074, 19.721], [7.197, 1.58, 5.584], [6.517, 8.511, 11.392], [3.275, 4.321, 9.343], [5.377, 3.99, 13.256], [8.646, 0.603, 7.577], [3.991, 4.135, 10.816], [1.56, 3.396, 7.171], [2.054, 3.38, 8.716], [3.121, 7.296, 9.466], [1.849, 3.732, 15.578], [9.237, 5.524, 13.019], [3.269, 0.757, 10.989], [1.806, 8.096, 9.945], [7.62, 7.162, 7.883], [9.89, 1.242, 5.341], [4.726, 0.668, 8.667], [5.802, 9.943, 10.967], [2.423, 1.468, 12.133], [8.622, 8.436, 7.88], [1.098, 9.534, 10.223], [8.12, 2.92, 10.945], [4.182, 1.59, 9.898], [7.163, 2.17, 13.359], [9.582, 4.357, 9.124], [0.354, 4.46, 6.892], [0.713, 9.871, 11.735], [4.675, 0.869, 5.407], [4.265, 4.461, 6.576], [6.776, 0.644, 11.308], [3.661, 10.243, 6.012], [2.587, 5.784, 9.399], [8.454, 5.859, 7.299], [0.003, 5.206, 14.017], [5.608, 1.663, 7.744], [0.577, 9.304, 17.152], [6.298, 7.531, 6.996], [9.936, 1.693, 20.992], [6.506, 1.649, 24.656], [7.564, 8.698, 20.749], [5.068, 1.648, 23.13], [5.847, 1.896, 19.188], [10.323, 5.144, 23.126], [6.18, 10.397, 22.844], [8.951, 5.142, 24.594], [3.654, 6.904, 22.651], [10.318, 1.648, 23.128], [7.46, 5.184, 20.979], [5.065, 8.65, 23.136], [3.652, 10.401, 22.648], [7.653, 10.397, 24.228], [8.912, 3.388, 22.643], [8.601, 6.912, 20.595], [7.656, 6.896, 24.229], [7.656, 3.393, 24.226], [8.84, 1.316, 16.371], [5.49, 10.25, 16.246], [3.694, 8.653, 24.608], [0.634, 1.465, 19.31], [2.174, 1.818, 20.644], [8.906, 6.898, 22.644], [3.453, 0.086, 20.587], [8.435, 0.035, 20.581], [1.254, 8.648, 24.656], [4.949, 4.877, 20.955], [2.403, 6.898, 24.233], [8.483, 3.441, 20.529], [6.189, 3.396, 22.835], [7.341, 1.753, 20.682], [7.24, 6.85, 15.486], [3.304, 3.53, 20.607], [0.939, 3.396, 22.835], [6.512, 5.144, 24.656], [7.447, 10.484, 16.771], [6.886, 10.473, 18.988], [9.944, 7.523, 15.786], [2.405, 3.396, 24.23], [1.754, 7.85, 14.108], [10.123, 8.454, 20.931], [0.932, 6.898, 22.842], [4.783, 8.997, 20.82], [0.93, 10.399, 22.842], [6.032, 8.648, 19.286], [2.401, 10.399, 24.232], [8.946, 8.648, 24.599], [2.164, 5.103, 20.631], [0.483, 8.712, 19.025], [3.696, 1.648, 24.605], [3.661, 3.394, 22.647], [0.917, 5.378, 19.22], [6.181, 6.899, 22.845], [1.259, 5.145, 24.656], [10.317, 8.649, 23.128], [5.072, 5.145, 23.132], [6.689, 3.805, 19.206], [9.831, 3.626, 15.948], [6.816, 6.735, 19.393], [8.902, 10.399, 22.642], [9.967, 5.108, 20.73], [9.702, 10.435, 19.051], [6.506, 8.647, 24.659], [8.37, 5.166, 17.345], [4.004, 3.083, 18.712], [1.254, 1.651, 24.657], [3.894, 2.019, 16.224], [3.614, 7.251, 14.112], [1.944, 7.23, 18.808], [3.7, 5.147, 24.601], [8.946, 1.643, 24.601], [7.262, 7.99, 14.038], [8.587, 6.948, 16.908], [9.749, 6.95, 18.748], [3.808, 6.57, 15.928], [1.168, 3.377, 18.74], [9.16, 2.844, 18.704], [6.985, 6.876, 9.367], [8.284, 3.089, 16.89], [4.727, 1.697, 20.981], [6.695, 1.867, 17.392], [4.306, 0.405, 18.703], [1.909, 1.332, 17.578], [2.746, 9.599, 15.757], [8.692, 7.085, 13.081], [4.894, 5.628, 18.595], [2.591, 3.108, 17.232], [5.405, 8.082, 13.791], [3.606, 6.638, 17.784], [7.688, 8.527, 17.599], [0.427, 10.466, 14.274], [0.475, 1.202, 12.487], [7.776, 9.515, 14.894], [6.95, 3.602, 15.542], [2.374, 5.081, 17.674], [5.995, 5.814, 11.561], [0.868, 9.04, 15.289], [7.939, 4.686, 13.458], [3.815, 0.244, 16.804]]}, "structure_after_r2SCAN": {"cell_angstrom": [10.5, 10.5, 30.0], "elements": "Si O O Si Si Si Si O O Si Si O Si O O O O O O Si O O Si O O O O Si O Si O Si O O O O O O Si O O O Si O Si O Si Si O Si O Si Si O O Si O O O O O O O Si O Si O O O O O O O O O Hf Hf Hf O O O Hf O Hf O Hf O Hf Hf Hf O O O Hf O O Hf Hf O O Hf Hf O O O Hf O O Hf O O Hf O O O O O Hf Hf O O Hf O O Hf O O Hf Hf O O O O O O O O O O O Hf O O O Ta Ta O O O O O Ta O O O O O O O Ta O Ta O O Ta O O O O Ta O Ta", "tags": "0001100000110101011101100110010111110111010011111000110111100100101010101212122222122221221121121121212111221112112121221122122221112112112111221111111111111111111111111111", "positions_angstrom": [[0.76, 0.581, 6.035], [4.452, 4.374, 8.201], [8.65, 3.185, 6.924], [4.643, 4.94, 12.053], [9.471, 3.752, 10.625], [4.683, 7.5, 6.734], [5.706, 1.906, 6.127], [0.191, 9.733, 6.741], [2.17, 0.05, 5.382], [8.631, 1.666, 6.335], [5.963, 7.175, 10.618], [4.375, 7.49, 10.457], [9.533, 9.768, 7.884], [0.3, 2.756, 13.682], [4.379, 6.017, 6.121], [0.101, 2.645, 11.017], [1.183, 1.844, 6.96], [2.224, 0.144, 9.854], [4.172, 8.651, 17.954], [6.754, 3.758, 13.884], [5.341, 3.475, 5.862], [5.605, 9.987, 9.381], [7.749, 1.744, 11.974], [3.704, 10.429, 7.637], [3.813, 7.754, 8.09], [4.241, 10.198, 11.636], [9.549, 5.134, 11.492], [9.352, 4.511, 7.528], [2.787, 3.875, 6.224], [5.856, 5.558, 19.756], [4.206, 8.718, 5.744], [0.3, 3.998, 14.688], [10.255, 9.794, 9.316], [9.068, 0.893, 12.249], [3.54, 5.864, 12.799], [1.505, 10.384, 19.626], [7.197, 1.58, 5.584], [6.465, 8.557, 11.439], [3.257, 4.342, 9.325], [5.298, 4.01, 13.201], [8.646, 0.603, 7.577], [3.945, 4.155, 10.803], [1.56, 3.396, 7.171], [2.054, 3.38, 8.716], [3.096, 7.328, 9.458], [1.734, 4.013, 15.453], [9.11, 5.689, 12.94], [3.209, 0.807, 10.959], [1.797, 8.145, 9.949], [7.62, 7.162, 7.883], [9.89, 1.242, 5.341], [4.726, 0.668, 8.667], [5.731, 9.994, 11.003], [2.375, 1.554, 12.092], [8.622, 8.436, 7.88], [1.07, 9.578, 10.224], [8.045, 2.974, 10.938], [4.165, 1.601, 9.882], [7.202, 2.288, 13.394], [9.582, 4.357, 9.124], [0.354, 4.46, 6.892], [0.698, 9.95, 11.732], [4.675, 0.869, 5.407], [4.265, 4.461, 6.576], [6.652, 0.708, 11.427], [3.661, 10.243, 6.012], [2.575, 5.812, 9.383], [8.454, 5.859, 7.299], [-0.121, 5.383, 13.932], [5.608, 1.663, 7.744], [0.304, 9.581, 17.06], [6.298, 7.531, 6.996], [9.687, 2.021, 20.908], [6.22, 1.999, 24.563], [7.285, 9.012, 20.666], [4.782, 1.998, 23.037], [5.631, 2.21, 19.09], [10.037, 5.493, 23.033], [5.894, 10.747, 22.75], [8.665, 5.492, 24.501], [3.368, 7.253, 22.558], [10.032, 1.998, 23.034], [7.2, 5.509, 20.913], [4.779, 8.999, 23.043], [3.366, 10.751, 22.555], [7.367, 10.746, 24.135], [8.626, 3.738, 22.55], [8.335, 7.238, 20.503], [7.37, 7.246, 24.135], [7.37, 3.743, 24.133], [8.66, 1.526, 16.276], [5.284, 10.554, 16.169], [3.408, 9.003, 24.515], [0.383, 1.8, 19.216], [1.924, 2.144, 20.553], [8.62, 7.248, 22.551], [3.199, 0.426, 20.5], [8.196, 0.332, 20.478], [0.968, 8.998, 24.562], [4.685, 5.213, 20.871], [2.117, 7.248, 24.14], [8.24, 3.766, 20.446], [5.903, 3.746, 22.742], [7.106, 2.06, 20.578], [7.093, 7.059, 15.351], [3.049, 3.859, 20.507], [0.653, 3.746, 22.742], [6.226, 5.494, 24.563], [7.245, 10.718, 16.665], [6.652, 10.75, 18.895], [9.795, 7.704, 15.726], [2.119, 3.746, 24.136], [1.637, 8.033, 14.092], [9.825, 8.838, 20.841], [0.646, 7.248, 22.749], [4.52, 9.328, 20.738], [0.644, 10.749, 22.749], [5.765, 8.96, 19.212], [2.115, 10.749, 24.139], [8.66, 8.998, 24.506], [1.905, 5.432, 20.53], [0.234, 9.034, 18.937], [3.41, 1.998, 24.511], [3.375, 3.744, 22.554], [0.67, 5.705, 19.115], [5.895, 7.249, 22.752], [0.973, 5.495, 24.562], [10.031, 8.998, 23.035], [4.786, 5.495, 23.038], [6.454, 4.124, 19.138], [9.721, 3.795, 15.867], [6.558, 7.048, 19.31], [8.616, 10.748, 22.548], [9.71, 5.438, 20.642], [9.461, 10.762, 18.945], [6.22, 8.997, 24.565], [8.241, 5.404, 17.254], [3.789, 3.402, 18.627], [0.968, 2.001, 24.564], [3.696, 2.298, 16.177], [3.466, 7.354, 14.018], [1.69, 7.54, 18.7], [3.414, 5.497, 24.507], [8.66, 1.993, 24.508], [7.097, 8.184, 13.876], [8.386, 7.193, 16.8], [9.499, 7.272, 18.685], [3.685, 6.792, 15.863], [0.967, 3.702, 18.652], [8.976, 3.125, 18.641], [6.973, 6.926, 9.382], [8.15, 3.311, 16.801], [4.476, 2.044, 20.887], [6.553, 2.142, 17.34], [4.091, 0.719, 18.64], [1.689, 1.642, 17.509], [2.526, 9.852, 15.758], [8.566, 7.241, 12.981], [4.644, 5.937, 18.528], [2.386, 3.41, 17.155], [5.22, 8.236, 13.739], [3.372, 6.938, 17.697], [7.463, 8.781, 17.482], [0.284, 10.654, 14.213], [0.42, 1.308, 12.444], [7.57, 9.7, 14.771], [6.816, 3.827, 15.485], [2.131, 5.399, 17.566], [5.926, 5.859, 11.548], [0.708, 9.237, 15.233], [7.825, 4.842, 13.392], [3.609, 0.524, 16.751]]}, "run_times": ["melt and quench of 2 cells with the learned potential PET-MAD, 64 runs (172 atoms): 2,169 to 5,211 s each on 4 vCPUs (AMD EPYC, Intel Xeon).", "r²SCAN relaxation, 128 runs (172 atoms): 123 to 933 s each on 16 vCPUs (AMD EPYC, Intel Xeon).", "HSE06 single point, 4 runs (172 atoms): 501 to 856 s each on 16 vCPUs (AMD EPYC, Intel Xeon)."]}